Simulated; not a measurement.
{"formula": "LaZr2Ag", "space_group": "P4mm", "property": "relaxed structure and formation energy", "method": {"name": "r²SCAN", "program": "dft", "known_error": "On alloys and other crystals with few anions or none in our tests, it missed measured formation enthalpies by 0.05 eV per atom and volumes by 1.5% on average. Its competing phases and elements may have used any of our builds. Put on one zero, their energies agreed within 0.13 meV per atom in nine of ten, but about one magnetic run in fifty ended in another state."}, "notes": ["A learned potential took the relaxation's first steps, and DFT finished it. No distortion of lower symmetry was looked for, except any that an order of spins or orbitals brings, so the crystal may be unstable against one.", "The hull is built from a list of measured and predicted phases of these elements, in the same method. Most of those were relaxed by a learned potential and then loosely by DFT, which in a few left the potential's cell as it was.", "In our tests the cohesive energies of 22 transition metals missed by 0.4 eV per atom on average, and a compound carries its elements' errors in proportion.", "The states at the Fermi level are averaged over about 0.1 eV.", "A label such as Zr1 counts that element's sites, in the structure's order.", "The formation energy is relative to double hcp La, ω-Zr (lower in r²SCAN than its usual form) and fcc Ag.", "Our list of phases has no other structure of this formula, so none was compared."], "values": {"formation_energy_eV_per_atom": -0.032, "energy_above_hull_meV_per_atom": 102, "cohesive_energy_eV_per_atom": 4.58, "band_gap_eV": 0.0, "states_at_fermi_level_per_eV_per_atom": 0.83, "unenhanced_sommerfeld_coefficient_mJ_per_K2_per_mol_of_atoms": 1.95, "density_g_per_cm3": 7.13, "volume_Å3_per_atom": 25.0, "magnetic_order": "none", "dimensions_of_bonding": 3, "is_polar": true, "nearest_neighbours_Å": {"Zr–Ag": 2.97, "Zr–Zr": 3.12, "La–La": 3.33}, "neighbours": {"La": "4 La at 3.33 Å, 4 Ag at 3.34 Å and 4 Zr at 3.65 Å", "Zr1": "4 Ag at 2.97 Å and 8 Zr (4 at 3.12 and 4 at 3.33 Å) [cuboctahedron]", "Zr2": "8 Zr (4 at 3.12 and 4 at 3.33 Å) and 4 La at 3.65 Å", "Ag": "4 Zr at 2.97 Å, 4 Ag at 3.33 Å and 4 La at 3.34 Å [cuboctahedron]"}, "lowest_mixture_of_other_formulas": [{"formula": "LaAg", "space_group": "Pnma", "share_of_atoms": 0.5, "formation_energy_eV_per_atom": -0.268, "structure_is_by_analogy": true}, {"formula": "Zr", "share_of_atoms": 0.5}], "energy_above_that_mixture_meV_per_atom": 102}, "structure": {"cell": {"a": 3.33, "c": 9.019}, "sites": [["La", "1a", 0, 0, 0], ["Zr", "1a", 0, 0, 0.4637], ["Zr", "1b", 0.5, 0.5, 0.6901], ["Ag", "1b", 0.5, 0.5, 0.2631]], "relaxed_in": "r²SCAN", "before_relaxation": {"source": "a calculated one from the Alexandria database", "space_group": "P4mm", "cell": {"a": 3.334, "c": 9.011}, "sites": [["La", "1a", 0, 0, 0], ["Zr", "1a", 0, 0, 0.4694], ["Zr", "1b", 0.5, 0.5, 0.6971], ["Ag", "1b", 0.5, 0.5, 0.2637]]}}, "notes_on_the_results": {"notes": ["No lower state came from starting with parallel or opposed spins."]}, "run_times": {"relaxation_and_ground_state": ["The learned potential PET-MAD, first guess at the structure, which DFT may not use (4 atoms): 20 s on 4 vCPUs (AMD EPYC).", "r²SCAN single point, 11 runs: from 8 s (4 atoms, 100 k-points, spin-polarised) to 57 s (8 atoms, 200 k-points, spin-polarised, light settings) on 4 vCPUs, summing to 4.4 min.", "r²SCAN relaxation (4 atoms, 384 k-points, 6 steps): 28 s on 4 vCPUs (Intel Xeon).", "r²SCAN relaxation (4 atoms, 1,960 k-points, 5 steps): 15 s on 16 vCPUs (AMD EPYC).", "r²SCAN single point with band energies (4 atoms, 432 k-points, bands at 205 k-points): 28 s on 4 vCPUs (Intel Xeon).", "Together these used 27 vCPU-minutes."]}}